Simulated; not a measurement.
{"formula": "BiIrO4", "space_group": "C2/c", "property": "orbital make-up of the electronic states", "method": {"name": "r²SCAN, with Löwdin's projections of the states", "program": "our DFT code", "known_error": "In our tests on 61 crystals, our DFT code and VASP agreed within 0.05 eV on a centre and 1 point on a share nine times in ten, but another choice of orbitals often changes a share by 10 to 60% of itself, and typically moves a centre by 0.1 eV, or by 0.3 for an early metal's d and 0.7 for a metal's p."}, "notes": ["Our DFT code projects the states on free atoms' orbitals, made orthogonal by Löwdin's method, and our own script averages over energy, so counts and shares are approximate.", "A shell's centre is the mean energy of the middle 80% of its filled states, over all its element's atoms, and its marks are the means around their 10% and 90% points. Its count includes its share of the bonds, so a formally empty shell has one too.", "What a shell has below the lowest energy that is counted, as in the 2s bands of N, O and F, is left out, so its count can be short.", "Energies are from the Fermi level, and states are counted down to −12 eV, or −17 for Bi 6s. A shell may have gaps between its marks, so its centre is a mean and needn't be a level. Weight in a distant band can pull a mark far out, and the centre too.", "Densities of states are of both spins, and are converged to about 5%, except beside narrow peaks and in dips. Those at the Fermi level are averaged over about 0.1 eV, so beside a steep edge they take in its tail.", "The rest of the states lies in shells that aren't named, such as most elements' outer s, or in no orbital, as between the atoms. Most metals' empty p shells aren't projected on, so their neighbours' counts and shares take in part of that weight.", "These states are calculated without spin–orbit coupling, which would split Bi 6p and Ir 5d.", "The remaining notes are on the crystal's structure and ground state.", "Without a U, r²SCAN can turn an insulating oxide or halide with moments into a metal.", "The magnetic orders were compared without spin–orbit coupling, which is strong on Ir, and can change which is lowest.", "r²SCAN can give a metal moments that are too large, or that the real one lacks, and can choose the wrong order."], "values": {"filled_shells": {"Bi 6s": {"electrons_per_atom": 1.7, "centre_eV": -9.23, "lower_mark_eV": -11.4, "upper_mark_eV": -2.9}, "Bi 6p": {"electrons_per_atom": 1.3, "centre_eV": -4.67, "lower_mark_eV": -7.4, "upper_mark_eV": -1.4}, "Ir 5d": {"electrons_per_atom": 6.4, "centre_eV": -4.32, "lower_mark_eV": -7.7, "upper_mark_eV": -0.6}, "O 2p": {"electrons_per_atom": 4.9, "centre_eV": -4.19, "lower_mark_eV": -7.5, "upper_mark_eV": -1.6}}, "states_at_the_fermi_level_per_eV_per_atom": 0.28, "mean_states_per_eV_per_atom_in_ranges_from_the_fermi_level": {"−1.5 to 0 eV": 0.43, "−0.3 to 0 eV": 0.34, "0 to 0.3 eV": 0.49, "0 to 1.5 eV": 0.22}, "shares_at_the_fermi_level_percent": {"Ir 5d": 51, "O 2p": 43, "Bi 6p": 3, "Bi 6s": 1, "the rest": 2}, "states_at_the_fermi_level_per_eV_per_atom_of_its_element": {"Bi 6s": 0.019, "Bi 6p": 0.048, "Ir 5d": 0.85, "O 2p": 0.18}}, "structure": {"cell": {"a": 11.894, "b": 4.845, "c": 5.355, "beta": 106.62}, "sites": [["Bi", "4e", 0, 0.2502, 0.25], ["Ir", "4c", 0.25, 0.25, 0], ["O", "8f", 0.0962, 0.4065, 0.9656], ["O", "8f", 0.1874, 0.05, 0.6735]], "relaxed_in": "r²SCAN", "starting_structure": "a calculated one from the Open Quantum Materials Database"}, "ground_state": {"method": "r²SCAN", "program": "our DFT code", "energy_above_hull_meV_per_atom": 7, "magnetic_order": "antiferromagnetic"}, "notes_on_the_results": {"notes": ["Within 1.5 eV of the Fermi level the density of states, per eV and atom and averaged over about 0.1 eV, is highest (0.62) at −0.75 eV. It stays above half of that from −1.38 to −0.08 eV. Unaveraged, it is under 0.002, as in a gap or a very light band, from about +1.11 to +1.61 eV.", "The remaining notes are on the crystal's structure and ground state.", "Spin–orbit coupling takes the ground state's density of states at the Fermi level from 0.28 to 0.41 per eV per atom."]}, "run_times": {"this_property": ["Our DFT code, r²SCAN single point with density of states (24 atoms, 8×8×8 k-mesh, 15×15×15 k-mesh for the density of states, spin-polarised): 8.8 min on 16 vCPUs (AMD EPYC)."]}}